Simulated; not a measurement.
{"formula": "SrSnSe2", "space_group": "P4/mmm", "property": "effective masses", "method": {"name": "r²SCAN+rVV10 without spin–orbit coupling or phonons, as the bare bands' conductivity masses, averaged over each edge's carriers at 300 K", "program": "The DFT code and BoltzTraP2 26.3.1"}, "notes": ["A carrier's mass is the harmonic mean over directions.", "The distance to the next band is the least at one k-point, among the states within 0.1 eV of the edge.", "Spin–orbit coupling on its heavy atoms can change the masses markedly.", "The remaining notes are on the crystal's structure and ground state.", "With spin–orbit coupling a gap in r²SCAN+rVV10 is usually too narrow, so it needn't be nearer the real one than the gap without."], "caution": "Some of these results are doubtful; see the notes after them.", "structure": {"cell": {"a": 4.33, "c": 6.123}, "sites": [["Sr", "1a", 0, 0, 0], ["Sn", "1d", 0.5, 0.5, 0.5], ["Se", "1b", 0, 0, 0.5], ["Se", "1c", 0.5, 0.5, 0]], "relaxed_in": "r²SCAN+rVV10", "starting_structure": "a calculated one, made by putting other elements into a structure from the Materials Project or the Crystallography Open Database and relaxing it with the learned potential PET-OMat"}, "values": {"electron_mass_mₑ": 0.11, "electron_masses_by_direction_mₑ": {"in the ab plane": 0.076, "along c": 0.76}, "electron_density_of_states_mass_mₑ": 0.25, "effective_density_of_conduction_states_at_300_K_per_cm3": 3.1e+18, "conduction_bottom_at": "R", "distance_to_the_next_conduction_band_eV": 0.24, "hole_mass_mₑ": 0.058, "hole_masses_by_direction_mₑ": {"in the ab plane": 0.054, "along c": 0.068}, "hole_density_of_states_mass_mₑ": 0.078, "effective_density_of_valence_states_at_300_K_per_cm3": 5.5e+17, "valence_top_at": "R", "distance_to_the_next_valence_band_eV": 2.16}, "ground_state": {"method": "r²SCAN+rVV10", "program": "dft", "energy_above_hull_meV_per_atom": 29, "magnetic_order": "none"}, "notes_on_the_results": {"notes": ["Spin–orbit coupling may invert these bands, which would make these masses false.", "The remaining notes are on the crystal's structure and ground state.", "Another structure of this formula, one from Alexandria in space group Cm, lies 11 meV per atom below the crystal.", "In r²SCAN+rVV10, a gap as narrow as this crystal's is often half the real one, or less."], "on_the_method": {"known_error": "Spin–orbit coupling takes much of this crystal's gap, so these masses can be far off, which our tests don't cover."}}, "run_times": {"this_property": ["r²SCAN+rVV10 single point with band energies, 6 runs (4 atoms, 245 k-points): from 7 s (bands at 60 k-points) to 14 s (bands at 320 k-points) on 4 vCPUs (AMD EPYC), summing to 62 s.", "BoltzTraP2, band interpolation and Boltzmann transport (4 atoms, 3 bands, 666 irreducible k-points): 32 s on 4 vCPUs (AMD EPYC).", "Together these used 6.3 vCPU-minutes."]}}